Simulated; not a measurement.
{"formula": "CaNiCu2", "space_group": "R-3m", "property": "electric field gradients and quadrupole couplings", "method": {"name": "r²SCAN", "program": "our DFT code", "known_error": "In our tests on 74 crystals, 83 quadrupole couplings of various elements lay typically 10% from the measured ones, and within 25% four times in five, though small ones can be far off."}, "notes": ["The gradients are for atoms at rest. Vzz is the tensor's principal value of largest size. A coupling is the size of eQVzz/h, for the isotope's tabulated quadrupole moment Q (Stone, IAEA, INDC(NDS)-0833, 2021).", "The gradient at Ni is less sure than the known error says. In our repeats of gradients over 0.3 × 10²¹ V/m² that passed our other checks, our DFT code's and VASP's sizes differed by over a quarter at 17 of 48 sites of Ni and 12 of 44 of Ir, against 4% of all others."], "caution": "Some of these results are doubtful; see the notes after them.", "structure": {"cell": {"a": 4.068, "c": 14.572}, "sites": [["Ca", "3a", 0, 0, 0], ["Ni", "3b", 0, 0, 0.5], ["Cu", "6c", 0, 0, 0.1927]], "relaxed_in": "r²SCAN", "starting_structure": "a calculated one from the Alexandria database"}, "values": {"sites": {"Ca": {"Vzz_1e21_V_per_m2": -3.57, "asymmetry": 0.0, "isotope": "43Ca", "quadrupole_coupling_size_MHz": 3.52, "highest_NQR_line_MHz": 0.754}, "Ni": {"Vzz_1e21_V_per_m2": 0.86, "asymmetry": 0.0, "isotope": "61Ni", "quadrupole_coupling_size_MHz": 3.35, "highest_NQR_line_MHz": 1.68}, "Cu": {"Vzz_1e21_V_per_m2": 5.06, "asymmetry": 0.0, "Vzz_axis": "along c", "isotope": "63Cu", "quadrupole_coupling_size_MHz": 26.9, "highest_NQR_line_MHz": 13.5}}}, "ground_state": {"method": "r²SCAN", "program": "our DFT code", "energy_above_hull_meV_per_atom": 61, "magnetic_order": "none"}, "notes_on_the_results": {"notes": ["By Löwdin's projections, Cu's d orbitals hold 9.76 electrons, and dxy + dx²−y² − (dxz + dyz)/2 − dz² is −0.04, with z along the axis of Vzz. These counts move charge from anions to cations, so they compare only between sites with like neighbours, and to about 0.03 electron. A positive imbalance makes Vzz more positive, but uneven p orbitals, which aren't counted, often outweigh it.", "At Ca and Ni, a coarser mesh of k-points may change the gradient by up to a quarter, or by 0.04 × 10²¹ V/m² where it is small.", "The remaining notes are on the crystal's structure and ground state.", "Another structure of this formula, one from OQMD in space group R-3m too but with its atoms arranged differently, lies 43 meV per atom below the crystal."]}, "run_times": {"this_property": ["Our DFT code, r²SCAN single point with electric field gradients (4 atoms, 15,680 k-points): 18 s on 16 vCPUs (AMD EPYC).", "Our DFT code, r²SCAN single point with electric field gradients (4 atoms, 5,600 k-points): 28 s on 4 vCPUs (Intel Xeon).", "Our DFT code, r²SCAN single point (4 atoms, 3,584 k-points): 26 s on 4 vCPUs (Intel Xeon).", "Together these used 8.4 vCPU-minutes."]}}